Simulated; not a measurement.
{"formula": "CaYIn4", "space_group": "Pmmm", "property": "Bader charges", "method": {"name": "r²SCAN, with Bader's analysis of the density", "program": "our DFT code", "known_error": "In our tests on over 100 crystals, our DFT code's and VASP's mean charges of an element differed by 0.01 e in the median, and by about 0.3 e at most, in perchlorates, where our DFT code's match a calculation with all the electrons."}, "notes": ["A Bader charge is not an oxidation state: in a salt it's usually smaller, and in an alloy it also counts how the atoms share the space.", "Our own script averages the atoms' charges, and gives any maximum of the density on a bond between two like atoms of a non-metal or metalloid to those atoms.", "Electrons between the atoms, as in an electride, count as an atom's unless the density has a maximum there."], "structure": {"cell": {"a": 3.629, "b": 4.943, "c": 8.652}, "sites": [["Ca", "1a", 0, 0, 0], ["Y", "1g", 0, 0.5, 0.5], ["In", "2s", 0.5, 0, 0.3358], ["In", "2t", 0.5, 0.5, 0.1684]], "relaxed_in": "r²SCAN", "starting_structure": "a calculated one from the Alexandria database"}, "values": {"mean_charges_e": {"Ca": 1.3, "Y": 1.41, "In": -0.68}, "mean_basin_volumes_Å3": {"Ca": 15.3, "Y": 19.0, "In": 30.2}}, "ground_state": {"method": "r²SCAN", "program": "our DFT code", "energy_above_hull_meV_per_atom": 78, "magnetic_order": "none"}, "notes_on_the_results": {"notes": ["The remaining notes are on the crystal's structure and ground state.", "The crystal's relaxation began in space group P2/m with 6 atoms in the primitive cell, and ended within 0.03 Å of the higher symmetry of space group Pmmm."]}, "run_times": {"this_property": ["Our DFT code, r²SCAN single point with Bader charges (6 atoms, 540 k-points): 26 s on 4 vCPUs (AMD EPYC)."]}}